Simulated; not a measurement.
{"formula": "ZnSc2S4", "space_group": "Fd-3m", "property": "electric field gradients and quadrupole couplings", "method": {"name": "r²SCAN", "program": "dft", "known_error": "In our tests on 74 crystals, 83 quadrupole couplings of various elements lay typically 10% from the measured ones, and within 25% four times in five, though small ones can be far off."}, "notes": ["The gradients are for atoms at rest. Vzz is the tensor's principal value of largest size. A coupling is the size of eQVzz/h, for the isotope's tabulated quadrupole moment Q (Stone, IAEA, INDC(NDS)-0833, 2021)."], "caution": "The crystal's structure or ground state is in some doubt; see the notes after the results.", "values": {"sites": {"Zn": {"Vzz_1e21_V_per_m2": 0.0}, "Sc": {"Vzz_1e21_V_per_m2": 0.68, "asymmetry": 0.0, "Vzz_axis": "along ⟨111⟩", "isotope": "45Sc", "quadrupole_coupling_size_MHz": 3.62, "highest_NQR_line_MHz": 0.775}, "S": {"Vzz_1e21_V_per_m2": 5.5, "asymmetry": 0.0, "isotope": "33S", "quadrupole_coupling_size_MHz": 9.22, "highest_NQR_line_MHz": 4.61}}}, "structure": {"origin_choice": 2, "cell": {"a": 10.491}, "sites": [["Zn", "8a", 0.125, 0.125, 0.125], ["Sc", "16d", 0.5, 0.5, 0.5], ["S", "32e", 0.2545, 0.2545, 0.2545]], "relaxed_in": "r²SCAN", "starting_structure": "a calculated one from the Materials Project"}, "ground_state": {"method": "r²SCAN", "program": "dft", "energy_above_hull_meV_per_atom": 3, "magnetic_order": "none"}, "notes_on_the_results": {"notes": ["The remaining notes are on the crystal's structure and ground state.", "Learned potentials relaxed some other structures of this formula and put them higher, and DFT didn't calculate them, so one may still be lower.", "At its size, the gap in r²SCAN is typically 20 to 40% too narrow, by our tests, and can be under half the real one."]}, "run_times": {"this_property": ["r²SCAN single point with electric field gradients (14 atoms, 5×5×5 k-mesh): 10 s on 4 vCPUs (AMD EPYC)."]}}